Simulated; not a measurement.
{"formula": "BaPd(SO4)2", "space_group": "C2/m", "property": "point defect", "of": {"defect": "interstitial H"}, "method": {"name": "DD-RSH-CAM supercell at one k-point, with the atoms held where r²SCAN left them after a search in PBEsol, and corrected for its size", "program": "VASP 6.6.1, with our DFT code for the band gap and the permittivities, and pydefect 0.10.1 for the correction"}, "notes": ["Charges from +1 to −1 were calculated, in a supercell of 48 atoms whose images lie 9.6 Å apart. There, at one mean-value k-point, away from Γ, VASP relaxed twelve defect structures with PBEsol, and then, with r²SCAN, the best at each charge that the defect held. A relaxation stops, often at its first step in the second functional, once it is predicted to gain under 4 meV more in the first or 8 meV in the second, and that gain is counted. One that runs out of steps may have up to 50 meV left. The size correction (after Kumagai and Oba) uses a static permittivity of 4.9 to 8.3 by axis.", "VASP then ran DD-RSH-CAM on three of the defect's structures and on the perfect cell, with the atoms held. Those are the states that were stable in r²SCAN or might become so, and the hybrid hasn't tested any other charge. The valence-band top is the perfect cell's highest level, moved by r²SCAN's step from its k-point to the true top, and the gap of 6.7 eV is DD-RSH-CAM's by our DFT code. DD-RSH-CAM's share of exact exchange falls from 100% at short range to 35% at long range, which is the inverse of the crystal's electronic permittivity, and is half way between at 0.4 Å. Where a band edge is made of d levels whose shell isn't full, DD-RSH-CAM's gap can be far too wide: by 1 to 3 eV in the monoxides from MnO to NiO (Liu et al., 2020, J. Phys.: Condens. Matter 32, 015502). In our tests it is 0.7 eV too wide in TiO₂, whose shell is empty, and in LiCoO₂, whose cobalt has no moment, it is 6.5 eV where HSE06 gives 4.2.", "Only its likeliest places were calculated, so a lower one may have been missed. Only the nearest neighbours are listed, so longer bonds may be left out.", "The remaining notes are on the crystal's structure and ground state.", "In our tests on compounds of Rh, Ir, Pd, Pt or Au with oxygen or a halogen, the gap in r²SCAN was typically 30 to 50% narrower than HSE06's, which may itself be too wide."], "caution": "Some of these results are doubtful; see the notes after them.", "structure": {"cell": {"a": 10.408, "b": 5.069, "c": 8.14, "beta": 118.7}, "sites": [["Ba", "2a", 0, 0, 0], ["Pd", "2c", 0, 0, 0.5], ["S", "4i", 0.406, 0, 0.232], ["O", "4i", 0.285, 0, 0.2724], ["O", "4i", 0.3637, 0, 0.0317], ["O", "8j", 0.0027, 0.2606, 0.314]], "relaxed_in": "r²SCAN", "starting_structure": "a calculated one from the Alexandria database"}, "values": {"host_band_gap_eV": 6.71, "stable_charges": [1, 0, -1], "transition_levels": [{"charges": "+1/0", "above_valence_band_eV": 3.53, "below_conduction_band_eV": 3.18}, {"charges": "0/-1", "above_valence_band_eV": 5.98, "below_conduction_band_eV": 0.73}]}, "ground_state": {"method": "r²SCAN", "program": "our DFT code", "energy_above_hull_meV_per_atom": 25, "magnetic_order": "none"}, "notes_on_the_results": {"notes": ["As the Fermi level rises through the gap, the defect's charge goes from +1 to 0, then −1. (+1/0) lies 3.53 eV above the valence-band top and 3.18 eV below the conduction-band bottom. (0/−1) lies 5.98 eV above the valence-band top and 0.73 eV below the conduction-band bottom.", "Counting from the valence-band top, the study from r²SCAN's energies, in HSE06's gap of 3.3 eV, has (+1/0) at 2.02 eV; (0/−1) at 3.17 eV. That puts (+1/0) 1.30 eV and (0/−1) 0.15 eV below HSE06's conduction-band bottom.", "At a charge of +1, it has 1 O at 1.03 Å. At a charge of 0, with one unpaired electron and 88% of the atoms' spin on one Pd, it has 1 O at 1.03 Å. At a charge of −1, it has 1 Pd at 1.47 Å.", "At a charge of 0, DD-RSH-CAM leaves a force of 1.1 eV/Å, net of any in the perfect cell, on an atom, so that state might gain up to some tenths of an eV by relaxing.", "At a charge of +1 and −1 at least one starting structure didn't settle, or rearranged the whole cell, and is left out.", "In the study in r²SCAN, the last electron at a charge of −1 is bound hardly more deeply, if at all, than one that traps itself in the perfect crystal, which gains 0.86 eV with its self-interaction avoided. So it may belong or pass to the host, and that charge may not be stable."], "on_the_method": {"known_error": "This sort of defect wasn't checked systematically, but donors' levels deeper than 0.1 eV were 0.4 eV from measured ones on average, and anion vacancies' 0.2 eV."}}, "run_times": {"this_property": ["Our DFT code, r²SCAN DFPT permittivity and Born charges with their ground state (12 atoms, 100 k-points, further k-points of its own for the field's response): 21 s on 16 vCPUs (AMD EPYC).", "Our DFT code, RPA@r²SCAN dielectric matrix at one q-point with its ground state (12 atoms, 3 k-points, 786 empty bands, 150 eV screening cutoff): 16 s on 16 vCPUs (Intel Xeon).", "Our DFT code, DD-RSH-CAM single point (12 atoms, 60 k-points): 73 s on 16 vCPUs (Intel Xeon).", "Our DFT code, DD-RSH-CAM's screened stand-in single point with band energies (12 atoms, 60 k-points, bands at 2 k-points): 72 s on 16 vCPUs (Intel Xeon).", "Our DFT code, r²SCAN single point (12 atoms, 60 k-points): 12 s on 4 vCPUs (Intel Xeon).", "Our DFT code, HSE06 single point with band energies (12 atoms, 60 k-points, bands at 2 k-points): 52 s on 16 vCPUs (Intel Xeon).", "Our DFT code, r²SCAN single point with band energies (12 atoms, 100 k-points, bands at 4 k-points): 12 s on 4 vCPUs (Intel Xeon).", "Our DFT code, r²SCAN DFPT Γ-point phonons, permittivity and Born charges with their ground state (12 atoms, 100 k-points, further k-points of its own for the field's response): 56 s on 16 vCPUs (Intel Xeon).", "pydefect, finite-size charge corrections, 14 runs: 2 to 3 s each on 4 vCPUs (AMD EPYC), summing to 38 s.", "Its runs, timed or not, include those on the perfect crystal, and the semilocal search for the defect's structures."]}}